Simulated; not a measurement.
{"film": "amorphous In–Zn oxide (In:Zn = 1:5)", "defect": "an oxygen vacancy", "method": "Plane-wave PAW DFT in VASP 6.6.1, with the potentials In_d, Ga_d_GW, Zn, O and H, at 450 eV, in a periodic amorphous cell of about 72 metal atoms, made self-consistent at the one k-point (¼, ¼, ¼). Each run begins with a rough one in PBEsol, which in a charged cell gives a BRMIX warning, as it starts from neutral atoms. Every run is a single point at a structure that r²SCAN relaxed in our DFT code, in a cell that a learned potential had quenched. A defect's structure is a minimum from a search about one site. It needn't be the lowest there, nor its charge the stable one. The cell has one defect for about 100 O, and a uniform background cancels any charge. Its O are matched to the perfect film's by the least movement, which also names any vacant site, and a distance from the defect is from the nearest of that site and its H. r²SCAN and LAK are meta-GGAs, and HSE06 is a screened hybrid. A quadrupole coupling, as NMR sees it, is C_Q = eQV_zz/h, where V_zz is the largest principal value in size of the electric field gradient at the nucleus, with the atoms at rest and no spin. η is that tensor's asymmetry, from 0 to 1, and near 1 the sign of C_Q means little. Q is 2.85783 for ²H, −25.58 for ¹⁷O, 772 for ¹¹⁵In, 107 for ⁷¹Ga and 122 for ⁶⁷Zn, in mb (Pyykkö, Mol. Phys. 116, 1328, 2018), the last good to 8%. The cores are frozen, so their polarisation is left out. The atoms described are any H, any hydroxyl's O, the nearest metal to any H on metal and, where electrons are trapped, the nearby metal or pair of metals whose spheres gain most s electrons in r²SCAN. Beside an H, those must also match the metals that hold the electrons in our DFT code. If that leaves no O or no metal, the most changed one is added, which is that within 4 Å whose 1s level the defect moves most, up or down. In, Ga and Zn count as bonded to O within 2.65, 2.35 and 2.5 Å, and to H within 2.45, 2.2 and 2.25, and H to O within 1.3.", "film's_making": "The film is modelled by 6 cubic, periodic and stoichiometric cells of 150 atoms, with no surface and no hydrogen of their own. A learned potential cooled each from a melt, at 30 K/ps from 1,900 to 700 K, at no pressure. Most compositions were cooled more slowly, but those like this one then tend to crystallise. 2 more of this film's cells were dropped for beginning to crystallise. r²SCAN relaxed the cells to zero pressure, though a cube keeps a shear stress of about 1 GPa, and aged them: it put a vacancy (neutral, and +2) or a proton at each O, or a hydride beside each metal atom, relaxed, undid that and relaxed again, and kept any form that was over 0.04 eV lower with no O–O or metal–metal bond. A wider search can still find lower ones. A sputtered or ALD film isn't made so, and its structure may differ.", "known_errors": "Against PySCF's r²SCAN with all electrons in 11 small molecules, the gradients at In, Ga and Zn were on average 10 to 12% too small with the usual potentials, and 2 to 4% with semicore ones, which free the next s and p shells. With either they were about 4% too small at O, and 3% too large at H. In four cells of amorphous InGaZnO₄, semicore potentials raised In's by 10%, Ga's by 9% and Zn's by 4%. No value here is corrected for that. In five defects' cells with the usual potentials, a cutoff of 600 eV or four k-points moved an element's in r²SCAN by under 1% on average. No larger cell was tried, and no second code has repeated a film.", "lab_check": "Against seven measured couplings of Zn, Ga and O in crystalline oxides and hydroxides, r²SCAN's median miss was 20%, which misses our bar of 15%, LAK's 20% and HSE06's 18%. r²SCAN's were 20 to 26% too small at three Ga, 43% at the one Zn, and up to 17% too large at three O. With semicore potentials, which we tried afterwards, its median miss was 18%. We found none at In or H, or in a film.", "series": "Quadrupole couplings: oxygen vacancies in amorphous In–Zn oxide (In:Zn = 1:5)", "cell": {"name": "cell 6, site 99", "atoms_with_no_defect": "In12 Zn60 O78", "side_Å": 12.22, "film's_density_g/cm³": 5.92}, "charge": "+2", "metals_about_the_vacant_site_in_the_perfect_film": "InZn3", "atoms_within_4_Å_of_the_defect_or_described_below,_by_their_numbers_in_this_cell,_xyz_in_Å": "the vacant site: 0.00 0.00 0.00; O 129: -1.64 -0.37 -0.18; Zn 22: -0.81 1.43 0.55; Zn 36: -0.53 -0.13 -1.85; O 124: 1.56 -0.54 -1.68; Zn 55: -1.29 -2.00 0.84; O 134: 0.69 2.41 -0.37; O 96: 2.24 0.23 1.41; In 3: 2.34 1.19 -0.70; O 145: -0.46 1.46 2.46; O 148: 0.52 -2.61 1.23; O 130: -1.02 1.73 -2.45; Zn 54: 1.13 0.50 3.01; In 9: 2.53 -1.86 1.15; O 146: -0.60 -1.78 -2.92; O 106: -2.38 2.57 0.48; Zn 37: 2.20 -2.33 -1.90; Zn 69: 0.62 2.78 -2.47; Zn 16: -3.50 -1.25 -0.72", "about_this_form": ["The perfect film here is a lower form of the cell, to which the search for this defect led.", "The film doesn't go back once this defect is undone, so its changes include a lasting rearrangement."], "nuclei": [{"nucleus": "¹⁷O of atom 124", "is": "the most changed O within 4 Å", "neighbours_(and_how_many_O_each_metal_has)": "Zn at 1.91 Å (3 O), Zn at 2.07 Å (4 O), Zn at 2.14 Å (4 O), In at 2.14 Å (5 O)", "from_the_defect_Å": 2.35, "in_the_perfect_film": "Zn at 1.96 Å (4 O), Zn at 2.08 Å (4 O), Zn at 2.08 Å (4 O), In at 2.09 Å (5 O)", "moved_from_there_Å": 1.28, "in_the_perfect_film_in_r²SCAN": {"C_Q_MHz": -2.59, "η": 0.41}, "C_Q_MHz": {"r²SCAN": -3.21, "LAK": -3.04, "HSE06": -3.35}, "η": {"r²SCAN": 0.62, "LAK": 0.62, "HSE06": 0.62}}, {"nucleus": "⁶⁷Zn of atom 37", "is": "the most changed metal within 4 Å", "neighbours": "O at 1.89, 1.90 and 1.91 Å; nearest metal Zn at 2.85 Å", "from_the_defect_Å": 3.72, "in_the_perfect_film": "O at 1.94, 1.96, 1.96 and 2.04 Å; nearest metal Zn at 2.62 Å", "moved_from_there_Å": 0.04, "in_the_perfect_film_in_r²SCAN": {"C_Q_MHz": 33.4, "η": 0.1}, "C_Q_MHz": {"r²SCAN": 51.6, "LAK": 52.7, "HSE06": 52.2}, "η": {"r²SCAN": 0.11, "LAK": 0.11, "HSE06": 0.13}}], "other_atoms_within_4_Å": {"columns": "the atom (and its neighbours), its distance from the defect in Å, C_Q in MHz in the perfect film in r²SCAN, the same here in r²SCAN, LAK and HSE06, and η here in r²SCAN", "rows": ["O 129 (Zn4) 1.69 -1.47 -2.98 -2.82 -3.12 0.49", "Zn 22 (4 O) 1.73 19.6 11.0 11.1 11.0 0.61", "Zn 36 (4 O) 1.93 17.9 18.0 18.4 18.4 0.77", "Zn 55 (4 O) 2.53 21.7 13.6 13.7 14.0 0.88", "O 134 (InZn3) 2.53 -2.62 3.28 3.13 3.41 0.53", "O 96 (In2Zn2) 2.65 1.64 1.77 1.69 1.88 0.39", "In 3 (5 O) 2.71 -182 -243 -241 -258 0.71", "O 145 (InZn3) 2.90 -1.66 1.96 1.85 2.03 0.90", "O 148 (InZn3) 2.94 2.13 2.49 2.33 2.63 0.64", "O 130 (Zn4) 3.16 -3.02 3.09 -2.99 3.13 0.99", "Zn 54 (4 O) 3.25 14.3 14.7 14.9 15.0 0.30", "In 9 (5 O) 3.34 -123 135 134 143 0.72", "O 146 (Zn4) 3.47 -1.77 2.83 2.78 2.89 0.66", "O 106 (InZn2) 3.53 -3.02 -2.99 -2.80 -3.17 0.45", "Zn 69 (4 O) 3.77 19.7 -22.1 -22.4 -23.1 0.85", "Zn 16 (4 O) 3.78 27.4 -11.1 -11.4 -11.7 0.84"]}, "run_times": ["r²SCAN ground state, with core levels and field gradients, in VASP, 2 runs (149 to 150 atoms): 358 to 494 s each on 16 vCPUs (AMD EPYC).", "LAK ground state, with core levels and field gradients, in VASP (149 atoms): 520 s on 16 vCPUs (AMD EPYC).", "HSE06 ground state, with core levels and field gradients, in VASP (149 atoms): 2,627 s on 16 vCPUs (AMD EPYC)."]}